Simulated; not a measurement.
{"formula": "CaY3Zr2N6", "space_group": "C2/m", "property": "optical response and colour of a metal", "method": {"name": "r²SCAN", "program": "dft", "known_error": "In our tests on 21 metals, its reflectance near 633 nm missed the measured one by 4 percentage points in the median, but by 19 to 28 in copper, TiN and AuAl₂, and in an earlier test by 38 in VN."}, "notes": ["The spectrum is that of independent particles, without local fields or spin–orbit coupling. The free electrons' damping isn't calculated, but taken as 0.1 eV. The transitions between bands are smeared by 0.1 eV, and their lifetimes, which would smooth peaks and dips, are left out.", "A reflectance is a flat surface's at normal incidence, and the colour is that of its mirror reflection in daylight. They and ε are means over polarisations. The film is free-standing and has that mean ε, and the sunlight is AM1.5G. The sphere is far smaller than the wavelength, and a value for a range is a mean over photon energy.", "The lowest plasmon is taken as the first energy at which ε₁ rises through zero with an ε₂ under 2, or under 5 if that zero is sharp. The strongest peak of energy loss can lie far higher."], "structure": {"cell": {"a": 14.674, "b": 3.371, "c": 6.782, "beta": 103.09}, "sites": [["Ca", "2a", 0, 0, 0], ["Y", "2c", 0, 0, 0.5], ["Y", "4i", 0.3348, 0, 0.1656], ["Zr", "4i", 0.3355, 0, 0.6679], ["N", "4i", 0.1708, 0, 0.1017], ["N", "4i", 0.171, 0, 0.5738], ["N", "4i", 0.4894, 0, 0.7359]], "relaxed_in": "r²SCAN", "starting_structure": "a calculated one from the Alexandria database"}, "values": {"unscreened_plasma_energy_of_free_electrons_eV": 3.81, "least_unscreened_plasma_energy_over_polarisations_eV": 3.25, "polarisation_of_plasmon_and_onset": "in the direction in which the crystal conducts best", "lowest_plasmon_eV": 1.46, "interband_onset_eV": null, "width_of_clear_window_above_plasmon_eV": 0.7, "reflectance_percent": {"450 nm": 24, "550 nm": 22, "633 nm": 15, "650 nm": 14}, "permittivity_at_633_nm": {"ε1": 5.1, "ε2": 0.55}, "interband_ε2": {"0.5 eV": 2.3, "0.75 eV": 2.8, "1 eV": 1.0, "1.25 eV": 0.42, "1.5 eV": 0.23, "2 eV": 0.44, "3 eV": 4.3, "5 eV": 4.6}, "colour_CIELAB": {"L*": 53, "a*": -8, "b*": -5, "C*": 10}, "sunlight_absorbed_by_an_opaque_piece_percent": 63, "daylight_through_a_10_nm_film_percent": 75, "width_of_hyperbolic_range_eV": 0.0, "absorption_of_a_small_sphere_in_water_um2_per_um3": {"400 to 700 nm": 6.2, "700 to 1350 nm": 21}, "mean_interband_ε2_from_800_to_2500_nm": 1.2}, "ground_state": {"method": "r²SCAN", "program": "dft", "energy_above_hull_meV_per_atom": 34, "magnetic_order": "none"}, "notes_on_the_results": {"notes": ["The free electrons' plasma energy is 3.81 eV (4.1 along b, 4.0 nearly perpendicular to the ab plane and 3.2 at 6° from a). The plasmon is given for light polarised in the direction in which the crystal conducts best. With the transitions between bands, the lowest plasmon lies at 1.46 eV, where that polarisation's ε₁ rises through zero and ε₂, with the free electrons' part, is 0.78.", "Up to 8 eV, the mean ε₂ of the transitions between bands has a local peak of 5.3 at 3.4 eV. For light polarised in the direction in which the crystal conducts best, the ε₂ of the transitions between bands is already over 1 at 0.3 eV, the lowest energy that is looked at, so no onset is given. But it falls under 1 higher up. Counting only energies below 5 eV, it stays there longest from 0.32 eV, and that stretch ends at 2.17 eV. It stays under 1 from the plasmon up to 2.17 eV, which is a clear window of 0.70 eV.", "At 633 nm, depending on the polarisation, the reflectance runs from 12 to 19%, a contrast of 7 points.", "Between 0.5 and 5 eV, a small sphere of it in water absorbs with its most prominent peak at 1.23 eV, where its cross-section for each volume is 94 μm² per μm³ and ε is −3.5 + 1.1i for the polarisation that absorbs most. The sphere's plasmon needs ε₁ near −3.5 and a small ε₂.", "From 1.36 eV to 1.47 eV, ε₁ is negative for one polarisation and positive for another. But to count as hyperbolic it has to be larger in size than ε₂ in both, and no such range is 0.05 eV wide. Within that stretch it comes nearest at 1.40 eV, where ε is −0.90 + 0.84i nearly perpendicular to the ab plane and 0.66 + 0.69i at 3° from a."]}, "run_times": {"this_property": ["r²SCAN single point with independent-particle optics (12 atoms, 392 k-points, 196-point k-mesh for the optics, 132 bands, k·p interpolation between the k-points): 42 s on 16 vCPUs (AMD EPYC)."]}}